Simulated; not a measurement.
{"formula": "C15H11FN2O3S", "space_group": "P-1", "property": "electric field gradients and quadrupole couplings", "method": {"name": "r²SCAN+rVV10", "program": "dft", "known_error": "In our tests on 74 crystals, 83 quadrupole couplings of various elements lay typically 10% from the measured ones, and within 25% four times in five, though small ones can be far off."}, "notes": ["The gradients are for atoms at rest. Vzz is the tensor's principal value of largest size. A coupling is the size of eQVzz/h, for the isotope's tabulated quadrupole moment Q (Stone, IAEA, INDC(NDS)-0833, 2021). A site's number counts its element's sites in the structure's order.", "Our tests had no ²H, and no ¹⁴N in a molecule. Where water or a CH₃, NH₃ or NH₄ group turns, a measured coupling is an average, and can be far smaller.", "The remaining notes are on the crystal's structure and ground state.", "In a crystal of molecules, the gap in r²SCAN+rVV10 was typically 35 to 45% narrower than by G₀W₀ in our tests."], "caution": "Some of these results are doubtful; see the notes after them.", "values": {"sites": {"C1": {"Vzz_1e21_V_per_m2": 2.22, "asymmetry": 0.74}, "C2": {"Vzz_1e21_V_per_m2": 2.84, "asymmetry": 0.33}, "C3": {"Vzz_1e21_V_per_m2": 2.74, "asymmetry": 0.25}, "C4": {"Vzz_1e21_V_per_m2": 2.23, "asymmetry": 0.21}, "C5": {"Vzz_1e21_V_per_m2": 3.98, "asymmetry": 0.74}, "C6": {"Vzz_1e21_V_per_m2": 2.89, "asymmetry": 0.48}, "C7": {"Vzz_1e21_V_per_m2": 2.81, "asymmetry": 0.15}, "C8": {"Vzz_1e21_V_per_m2": 3.61, "asymmetry": 0.24}, "C9": {"Vzz_1e21_V_per_m2": 2.6, "asymmetry": 0.25}, "C10": {"Vzz_1e21_V_per_m2": 2.15, "asymmetry": 0.56}, "C11": {"Vzz_1e21_V_per_m2": 3.18, "asymmetry": 0.21}, "C12": {"Vzz_1e21_V_per_m2": -4.62, "asymmetry": 0.6}, "C13": {"Vzz_1e21_V_per_m2": 3.27, "asymmetry": 0.23}, "C14": {"Vzz_1e21_V_per_m2": -1.98, "asymmetry": 0.54}, "C15": {"Vzz_1e21_V_per_m2": 2.29, "asymmetry": 0.16}, "H1": {"Vzz_1e21_V_per_m2": 2.87, "asymmetry": 0.06, "isotope": "2H", "quadrupole_coupling_size_MHz": 0.199, "highest_NQR_line_MHz": 0.152}, "H2": {"Vzz_1e21_V_per_m2": 2.82, "asymmetry": 0.21, "isotope": "2H", "quadrupole_coupling_size_MHz": 0.195, "highest_NQR_line_MHz": 0.156}, "H3": {"Vzz_1e21_V_per_m2": 2.86, "asymmetry": 0.06, "isotope": "2H", "quadrupole_coupling_size_MHz": 0.197, "highest_NQR_line_MHz": 0.151}, "H4": {"Vzz_1e21_V_per_m2": 2.8, "asymmetry": 0.07, "isotope": "2H", "quadrupole_coupling_size_MHz": 0.194, "highest_NQR_line_MHz": 0.148}, "H5": {"Vzz_1e21_V_per_m2": 2.84, "asymmetry": 0.06, "isotope": "2H", "quadrupole_coupling_size_MHz": 0.196, "highest_NQR_line_MHz": 0.15}, "H6": {"Vzz_1e21_V_per_m2": 2.88, "asymmetry": 0.06, "isotope": "2H", "quadrupole_coupling_size_MHz": 0.199, "highest_NQR_line_MHz": 0.152}, "H7": {"Vzz_1e21_V_per_m2": 3.69, "asymmetry": 0.18, "isotope": "2H", "quadrupole_coupling_size_MHz": 0.255, "highest_NQR_line_MHz": 0.203}, "H8": {"Vzz_1e21_V_per_m2": 2.83, "asymmetry": 0.04, "isotope": "2H", "quadrupole_coupling_size_MHz": 0.196, "highest_NQR_line_MHz": 0.149}, "H9": {"Vzz_1e21_V_per_m2": 2.87, "asymmetry": 0.06, "isotope": "2H", "quadrupole_coupling_size_MHz": 0.198, "highest_NQR_line_MHz": 0.152}, "H10": {"Vzz_1e21_V_per_m2": 2.77, "asymmetry": 0.05, "isotope": "2H", "quadrupole_coupling_size_MHz": 0.191, "highest_NQR_line_MHz": 0.146}, "H11": {"Vzz_1e21_V_per_m2": 2.89, "asymmetry": 0.08, "isotope": "2H", "quadrupole_coupling_size_MHz": 0.199, "highest_NQR_line_MHz": 0.153}, "O1": {"Vzz_1e21_V_per_m2": 11.2, "asymmetry": 0.18, "isotope": "17O", "quadrupole_coupling_size_MHz": 6.91, "highest_NQR_line_MHz": 2.06}, "O2": {"Vzz_1e21_V_per_m2": 16.9, "asymmetry": 0.92, "isotope": "17O", "quadrupole_coupling_size_MHz": 10.4, "highest_NQR_line_MHz": 2.8}, "O3": {"Vzz_1e21_V_per_m2": 11.8, "asymmetry": 0.08, "isotope": "17O", "quadrupole_coupling_size_MHz": 7.31, "highest_NQR_line_MHz": 2.19}, "N1": {"Vzz_1e21_V_per_m2": -7.12, "asymmetry": 0.48, "Vzz_axis": "at 58° to its shortest bond (to C)", "isotope": "14N", "quadrupole_coupling_size_MHz": 3.52, "highest_NQR_line_MHz": 3.06}, "N2": {"Vzz_1e21_V_per_m2": -7.23, "asymmetry": 0.36, "Vzz_axis": "at 82° to the line to its nearest atom, an H", "isotope": "14N", "quadrupole_coupling_size_MHz": 3.57, "highest_NQR_line_MHz": 3.0}, "S": {"Vzz_1e21_V_per_m2": 7.85, "asymmetry": 0.06, "isotope": "33S", "quadrupole_coupling_size_MHz": 13.2, "highest_NQR_line_MHz": 6.59}, "F": {"Vzz_1e21_V_per_m2": 27.2, "asymmetry": 0.2}}}, "structure": {"cell": {"a": 7.589, "b": 8.01, "c": 11.313, "alpha": 86.56, "beta": 77.49, "gamma": 79.48}, "sites": [["C", "2i", 0.0005, 0.1601, 0.3585], ["C", "2i", 0.0698, 0.8605, 0.2991], ["C", "2i", 0.0932, 0.1228, 0.7387], ["C", "2i", 0.1198, 0.9995, 0.3458], ["C", "2i", 0.1656, 0.8294, 0.6812], ["C", "2i", 0.1972, 0.2792, 0.4436], ["C", "2i", 0.2119, 0.9657, 0.7286], ["C", "2i", 0.2888, 0.9879, 0.383], ["C", "2i", 0.2945, 0.3049, 0.1011], ["C", "2i", 0.3283, 0.1254, 0.4296], ["C", "2i", 0.323, 0.72, 0.9663], ["C", "2i", 0.397, 0.2187, -0.0006], ["C", "2i", 0.3863, 0.3804, 0.1707], ["C", "2i", 0.4239, 0.6331, 0.8634], ["C", "2i", 0.4145, 0.7956, 0.0361], ["H", "2i", 0.132, 0.23, 0.774], ["H", "2i", 0.1388, 0.5154, 0.5225], ["H", "2i", 0.1619, 0.7391, 0.2949], ["H", "2i", 0.1469, 0.316, 0.1233], ["H", "2i", 0.1757, 0.7272, 0.9917], ["H", "2i", 0.3423, 0.9515, 0.7555], ["H", "2i", 0.3475, 0.3936, 0.5306], ["H", "2i", 0.3116, 0.4506, 0.2502], ["H", "2i", 0.342, 0.8643, 0.1168], ["H", "2i", 0.3845, 0.8683, 0.3723], ["H", "2i", 0.4569, 0.1223, 0.4573], ["O", "2i", 0.1311, 0.5261, 0.8374], ["O", "2i", 0.2944, 0.6782, 0.661], ["O", "2i", 0.4319, 0.3985, 0.7111], ["N", "2i", 0.0389, 0.296, 0.4078], ["N", "2i", 0.2388, 0.4141, 0.4906], ["S", "2i", 0.3112, 0.5418, 0.7712], ["F", "2i", 0.3085, 0.1468, 0.9311]], "relaxed_in": "r²SCAN+rVV10", "starting_structure": "a measured one from the Crystallography Open Database"}, "ground_state": {"method": "r²SCAN+rVV10", "program": "dft", "energy_above_hull_meV_per_atom": 273, "magnetic_order": "none"}, "notes_on_the_results": {"notes": ["By Löwdin's projections, N1's p orbital along the axis of Vzz holds 1.57 electrons, and the two across it 1.21 each on average; N2's p orbital along the axis of Vzz holds 1.67 electrons, and the two across it 1.28 each on average. These counts move charge from anions to cations, so they compare only between sites with like neighbours, and to about 0.03 electron. In our tests such counts followed large changes of a gradient, but not always those of about 10%.", "Where the asymmetry is near 1, Vzz's sign and axis say little.", "The remaining notes are on the crystal's structure and ground state.", "Its volume ends 7% smaller than in the measured structure from which it began. The calculation leaves out thermal and zero-point expansion."]}, "run_times": {"this_property": ["r²SCAN+rVV10 single point with electric field gradients (66 atoms, 75 k-points): 43 s on 16 vCPUs (Intel Xeon).", "r²SCAN+rVV10 single point (66 atoms, 75 k-points): 1.9 min on 16 vCPUs (Intel Xeon).", "Together these used 42 vCPU-minutes."]}}